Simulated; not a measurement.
{"material": "Fm-3m Au(111) on C2/m Pt₃Si(10-1)", "family": "joints between two conductors", "design": {"substrate": "Pt3Si", "film": "Au", "fit": 1}, "method": "One abrupt interface between two stoichiometric slabs in vacuum, at 0 K, with the film strained to the substrate. Indices are on the axes of each space group's standard setting. Each crystal was relaxed beforehand in r²SCAN+rVV10 in VASP. The learned potential PET-MAD ranked its faces and endings, and with D3 chose the arrangement, and but for magnetic metals and some other magnets set the film's thinning and inner displacements and each slab's far face, which DFT holds as they are. r²SCAN+rVV10 in our DFT code (PAW, 480 eV, dipole correction) relaxed up to 6 Å on each side of the interface, and the same atoms of each slab alone, for up to three pairs of endings. The values are those of the pair with the highest work of separation less the cost of its two cuts, which is the potential's less what the bare slabs gain in DFT.", "check_against_measurements": {"summary": "The works were compared with published values for 30 pairs. The 6 pairs of solid elements, whose values rest on estimated surface energies, were 0.27 J/m² off (root mean square), but the 24 of a metal on a carbide, nitride or boride, mostly measured as liquid drops and then raised by 28% (the median by which the solid metals' calculated surface energies exceed their liquids' measured surface tensions), were 1.3 J/m² too high on average, and their differences hardly beat predicting none (1.15 against 1.26 J/m²). The work functions of 41 faces, nearly all of elements, were 0.31 eV off, and 0.11 eV too low on average. Works between other compounds, and the distance, are unchecked. About a fifth of the library was added after this comparison: most of its magnets, ordered alloys and semimetals, every crystal of over 24 atoms, and those with Pr, Nd or a noble gas.", "properties": {"work of separation": {"bar": "missed, with an error in a change of 1.18 J/m², against a bar of 0.45 and 1.44 for predicting no change", "least_change_taken_as_resolved": "1.45 J/m²"}, "contact potential": {"bar": "missed, with an error in a change of 0.41 eV, against a bar of 0.30 and 0.82 for predicting no change", "least_change_taken_as_resolved": "0.45 eV"}}}, "warnings": ["Nothing tests how far the two crystals would react in time, or whether this interface could be grown. Other faces, endings or oxygen contents can give very different values."], "substrate": {"formula": "Pt3Si", "space_group": "C2/m", "lattice_lengths_A": [7.682, 7.844, 5.382], "face": "(10-1)", "cells_in_the_ending": 1, "outer_planes_before_relaxing": "Si, Pt at 0.3 Å, Pt₄ at 1.1 Å, Pt at 1.9 Å", "on_the_relaxed_bare_face": "each element's outermost atom lies at a depth of 0.0 Å for Si and 0.4 Å for Pt", "bare_work_function_eV": 5.23}, "film": {"formula": "Au", "space_group": "Fm-3m", "lattice_lengths_A": [4.112, 4.112, 4.112], "face": "(111)", "cells_in_the_ending": 1, "outer_planes_before_relaxing": "Au, Au at 2.4 Å", "note": "The lattice lengths are the unstrained crystal's, and the bare levels the strained film's.", "bare_work_function_eV": 5.29}, "fit": "12 cells of Au(111) on 2 of Pt₃Si(10-1), with [10-1] along [101], in 88.1 Å² and 140 atoms; the film is strained by +3.8% and −3.4% in the plane and −0.3% along its normal", "values": {"work_of_separation_J_per_m2": 2.4, "shortest_distance_across_A": 2.33, "contact_potential_eV": 0.07}, "standard_errors": {}, "definitions": {"work_of_separation_J_per_m2": "The energy to part the interface into two relaxed slabs, with the film still strained.", "shortest_distance_across_A": "The shortest distance between an atom of the substrate and one of the film.", "contact_potential_eV": "The film's work function less the substrate's, on the bare faces that join."}, "search": ["the learned potential PET-MAD, with D3's dispersion, relaxed 32 placings, and has a work of separation of 2.49 J/m² for this one", "Pt₃Si ends, before relaxing and in one cell of its face, in Si, Pt at 0.3 Å, Pt₄ at 1.1 Å, Pt at 1.9 Å"], "other_endings": [], "bonding": "shortest distance across 2.33 Å (Au–Si, the film's atom first); contacts within 1.17 times their covalent radii and 0.7 Å of both atoms' shortest: Au–Si 4.5 per nm² at 2.33–2.74 Å, Au–Pt 27.2 per nm² at 2.66–3.11 Å", "structure": {"cell_A": [[5.617, 0.0, 0.0], [0.0, 15.687, 0.0], [0.0, 0.0, 38.4]], "symbols": "Si Pt Pt Pt Pt Pt Pt Si Si Pt Pt Pt Pt Pt Pt Si Si Pt Pt Pt Pt Pt Pt Si Si Pt Pt Pt Pt Pt Pt Si Si Pt Pt Pt Pt Pt Pt Si Si Pt Pt Pt Pt Pt Pt Si Si Pt Pt Pt Pt Pt Pt Si Si Pt Pt Pt Pt Pt Pt Si Si Pt Pt Pt Pt Pt Pt Si Si Pt Pt Pt Pt Pt Pt Si Au Au Au Au Au Au Au Au Au Au Au Au Au Au Au Au Au Au Au Au Au Au Au Au Au Au Au Au Au Au Au Au Au Au Au Au Au Au Au Au Au Au Au Au Au Au Au Au Au Au Au Au Au Au Au Au Au Au Au Au", "substrate_atoms": 80, "positions_from_the_learned_potential_A": [[1.35, 0.0, 7.25], [4.1, 3.92, 7.6], [5.36, 1.48, 8.16], [5.36, 6.37, 8.16], [2.57, 6.06, 8.12], [2.57, 1.79, 8.12], [0.97, 3.92, 8.98], [3.78, 0.0, 9.19], [4.29, 3.92, 9.81], [1.41, 0.0, 10.08], [2.63, 5.35, 10.84], [2.63, 2.5, 10.84], [5.46, 2.13, 10.88], [5.46, 5.72, 10.88], [3.83, 0.0, 11.56], [1.05, 3.93, 11.97], [1.45, 0.0, 12.41], [4.25, 3.92, 12.75], [5.48, 1.44, 13.53], [5.48, 6.4, 13.53], [2.67, 6.07, 13.53], [2.67, 1.78, 13.53], [1.1, 3.92, 14.31], [3.9, 15.69, 14.66], [4.33, 3.91, 15.11], [1.53, 15.69, 15.48], [2.72, 5.35, 16.2], [2.74, 2.48, 16.22], [5.54, 2.11, 16.2], [5.52, 5.74, 16.2], [3.92, 7.84, 17.0], [1.11, 3.92, 17.26], [1.64, 15.65, 17.86], [4.38, 3.93, 18.01], [0.06, 1.44, 18.89], [5.58, 6.37, 18.93], [2.74, 5.99, 18.89], [2.81, 1.86, 18.96], [1.11, 3.92, 19.55], [4.01, 0.03, 19.74], [1.35, 7.85, 7.25], [4.1, 11.77, 7.6], [5.36, 9.32, 8.16], [5.36, 14.21, 8.16], [2.57, 13.9, 8.12], [2.57, 9.63, 8.12], [0.97, 11.77, 8.98], [3.78, 7.84, 9.19], [4.29, 11.77, 9.81], [1.41, 7.85, 10.08], [2.63, 13.19, 10.84], [2.63, 10.34, 10.84], [5.46, 9.97, 10.88], [5.46, 13.56, 10.88], [3.83, 7.85, 11.56], [1.05, 11.77, 11.97], [1.45, 7.84, 12.41], [4.25, 11.77, 12.75], [5.48, 9.28, 13.53], [5.48, 14.25, 13.53], [2.67, 13.91, 13.53], [2.67, 9.62, 13.53], [1.1, 11.77, 14.31], [3.9, 7.84, 14.64], [4.32, 11.79, 15.11], [1.52, 7.85, 15.45], [2.73, 13.22, 16.26], [2.71, 10.34, 16.19], [5.51, 9.95, 16.19], [5.53, 13.58, 16.21], [3.96, 0.01, 17.02], [1.1, 11.76, 17.25], [1.53, 7.81, 17.8], [4.37, 11.75, 18.02], [5.59, 9.27, 18.9], [0.03, 14.21, 18.93], [2.79, 13.84, 19.03], [2.74, 9.67, 18.86], [1.1, 11.7, 19.54], [3.87, 7.84, 19.68], [0.15, 6.57, 31.15], [0.15, 4.89, 28.73], [4.36, 5.81, 26.37], [0.15, 6.76, 24.07], [0.11, 5.33, 21.65], [1.55, 9.18, 31.15], [1.55, 7.5, 28.73], [0.15, 8.42, 26.37], [1.55, 9.31, 23.94], [1.54, 7.77, 21.04], [2.96, 6.57, 31.15], [2.96, 4.89, 28.73], [1.55, 5.81, 26.37], [2.9, 6.68, 24.03], [2.91, 5.07, 21.52], [4.36, 9.18, 31.15], [4.36, 7.5, 28.73], [2.96, 8.42, 26.37], [4.35, 9.45, 24.07], [4.31, 7.74, 21.96], [0.15, 11.8, 31.15], [0.15, 10.12, 28.73], [4.36, 11.04, 26.37], [0.15, 11.98, 23.92], [0.05, 10.21, 21.61], [1.55, 14.41, 31.15], [1.55, 12.73, 28.73], [0.15, 13.65, 26.37], [1.55, 14.63, 24.07], [1.63, 13.06, 21.75], [2.96, 11.8, 31.15], [2.96, 10.12, 28.73], [1.55, 11.04, 26.37], [2.98, 11.97, 23.97], [2.85, 10.4, 21.54], [4.36, 14.41, 31.15], [4.36, 12.73, 28.73], [2.96, 13.65, 26.37], [4.4, 14.54, 24.01], [4.44, 12.73, 21.14], [0.15, 1.34, 31.15], [0.15, 15.35, 28.73], [4.36, 0.58, 26.37], [0.16, 1.54, 23.9], [0.17, 15.59, 21.53], [1.55, 3.96, 31.15], [1.55, 2.27, 28.73], [0.15, 3.2, 26.37], [1.54, 4.11, 23.95], [1.83, 2.36, 21.64], [2.96, 1.34, 31.15], [2.96, 15.35, 28.73], [1.55, 0.58, 26.37], [3.0, 1.53, 24.04], [2.96, 15.47, 21.82], [4.36, 3.96, 31.15], [4.36, 2.27, 28.73], [2.96, 3.2, 26.37], [4.36, 4.09, 23.9], [4.61, 2.73, 21.23]], "relaxed_positions_A": [[1.35, 0.0, 7.25], [4.1, 3.92, 7.6], [5.36, 1.48, 8.16], [5.36, 6.37, 8.16], [2.57, 6.06, 8.12], [2.57, 1.79, 8.12], [0.97, 3.92, 8.98], [3.78, 0.0, 9.19], [4.29, 3.92, 9.81], [1.41, 0.0, 10.08], [2.63, 5.35, 10.84], [2.63, 2.5, 10.84], [5.46, 2.13, 10.88], [5.46, 5.72, 10.88], [3.83, 0.0, 11.56], [1.05, 3.93, 11.97], [1.45, 0.0, 12.41], [4.25, 3.92, 12.75], [5.48, 1.44, 13.53], [5.48, 6.4, 13.53], [2.67, 6.07, 13.53], [2.67, 1.78, 13.53], [1.1, 3.92, 14.31], [3.89, 15.69, 14.65], [4.33, 3.91, 15.11], [1.52, 15.68, 15.48], [2.73, 5.36, 16.19], [2.74, 2.46, 16.23], [5.55, 2.1, 16.19], [5.53, 5.74, 16.18], [3.93, 7.83, 16.98], [1.12, 3.92, 17.26], [1.66, 15.66, 17.87], [4.41, 3.92, 17.97], [0.06, 1.46, 18.88], [5.62, 6.35, 18.9], [2.78, 5.96, 18.89], [2.83, 1.86, 18.97], [1.12, 3.92, 19.55], [4.03, 0.01, 19.71], [1.35, 7.85, 7.25], [4.1, 11.77, 7.6], [5.36, 9.32, 8.16], [5.36, 14.21, 8.16], [2.57, 13.9, 8.12], [2.57, 9.63, 8.12], [0.97, 11.77, 8.98], [3.78, 7.84, 9.19], [4.29, 11.77, 9.81], [1.41, 7.85, 10.08], [2.63, 13.19, 10.84], [2.63, 10.34, 10.84], [5.46, 9.97, 10.88], [5.46, 13.56, 10.88], [3.83, 7.85, 11.56], [1.05, 11.77, 11.97], [1.45, 7.84, 12.41], [4.25, 11.77, 12.75], [5.48, 9.28, 13.53], [5.48, 14.25, 13.53], [2.67, 13.91, 13.53], [2.67, 9.62, 13.53], [1.1, 11.77, 14.31], [3.89, 7.84, 14.63], [4.32, 11.78, 15.11], [1.51, 7.84, 15.44], [2.73, 13.22, 16.24], [2.72, 10.32, 16.19], [5.52, 9.94, 16.18], [5.54, 13.58, 16.2], [3.97, -0.0, 17.02], [1.11, 11.76, 17.24], [1.56, 7.82, 17.79], [4.39, 11.75, 17.98], [5.62, 9.29, 18.88], [0.06, 14.2, 18.92], [2.82, 13.81, 19.01], [2.78, 9.68, 18.87], [1.12, 11.7, 19.53], [3.93, 7.83, 19.65], [0.15, 6.58, 31.11], [0.15, 4.9, 28.69], [4.36, 5.82, 26.33], [0.13, 6.78, 24.06], [0.1, 5.42, 21.62], [1.55, 9.19, 31.11], [1.55, 7.51, 28.69], [0.15, 8.43, 26.33], [1.56, 9.31, 23.91], [1.55, 7.79, 21.01], [2.96, 6.58, 31.11], [2.96, 4.9, 28.69], [1.55, 5.82, 26.33], [2.89, 6.68, 24.04], [2.89, 5.1, 21.52], [4.36, 9.19, 31.11], [4.36, 7.51, 28.69], [2.96, 8.43, 26.33], [4.35, 9.48, 24.07], [4.24, 7.77, 21.96], [0.15, 11.81, 31.11], [0.15, 10.13, 28.69], [4.36, 11.05, 26.33], [0.17, 11.99, 23.86], [0.04, 10.17, 21.6], [1.55, 14.42, 31.11], [1.55, 12.74, 28.69], [0.15, 13.66, 26.33], [1.56, 14.66, 24.04], [1.7, 13.11, 21.72], [2.96, 11.81, 31.11], [2.96, 10.13, 28.69], [1.55, 11.05, 26.33], [2.98, 11.99, 23.95], [2.84, 10.42, 21.55], [4.36, 14.42, 31.11], [4.36, 12.74, 28.69], [2.96, 13.66, 26.33], [4.42, 14.54, 24.0], [4.51, 12.73, 21.15], [0.15, 1.35, 31.11], [0.15, 15.36, 28.69], [4.36, 0.59, 26.33], [0.18, 1.57, 23.85], [0.22, 15.6, 21.51], [1.55, 3.96, 31.11], [1.55, 2.28, 28.69], [0.15, 3.2, 26.33], [1.53, 4.13, 23.92], [1.91, 2.36, 21.63], [2.96, 1.35, 31.11], [2.96, 15.36, 28.69], [1.55, 0.59, 26.33], [3.03, 1.56, 24.05], [3.04, 15.52, 21.83], [4.36, 3.96, 31.11], [4.36, 2.28, 28.69], [2.96, 3.2, 26.33], [4.36, 4.11, 23.85], [4.68, 2.79, 21.23]], "largest_force_eV_per_A": 0.028}, "run_times": ["structure search with the learned potential PET-MAD and D3 (140 atoms): 125 s on 16 vCPUs (AMD EPYC).", "r²SCAN+rVV10 relaxation of a slab in our DFT code, 3 runs (60 to 140 atoms): 163 to 700 s each on 16 vCPUs (Intel Xeon).", "r²SCAN+rVV10 single point of a slab in our DFT code, 3 runs (60 to 140 atoms): 100 to 392 s each on 16 vCPUs (Intel Xeon)."]}